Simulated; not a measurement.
{"formula": "La4CuZn", "space_group": "P4/mmm", "property": "relaxed structure and formation energy", "method": {"name": "r²SCAN", "program": "dft", "known_error": "On alloys and other crystals with few anions or none in our tests, it missed measured formation enthalpies by 0.05 eV per atom and volumes by 1.5% on average. Its competing phases and elements may have used any of our builds. Put on one zero, their energies agreed within 0.13 meV per atom in nine of ten, but about one magnetic run in fifty ended in another state."}, "notes": ["A learned potential took the relaxation's first steps, and DFT finished it. No distortion of lower symmetry was looked for, except any that an order of spins or orbitals brings, so the crystal may be unstable against one.", "The hull is built from a list of measured and predicted phases of these elements, in the same method. Most of those were relaxed by a learned potential and then loosely by DFT, which in a few left the potential's cell as it was.", "In our tests the cohesive energies of 22 transition metals missed by 0.4 eV per atom on average, and a compound carries its elements' errors in proportion.", "The states at the Fermi level are averaged over about 0.1 eV.", "A label such as La1 counts that element's sites, in the structure's order.", "The formation energy is relative to double hcp La, fcc Cu and hcp Zn.", "Our list of phases has no other structure of this formula, so none was compared.", "r²SCAN can give a metal moments that are too large, or that the real one lacks, and can choose the wrong order."], "caution": "Some of these results are doubtful; see the notes after them.", "structure": {"cell": {"a": 3.765, "c": 12.519}, "sites": [["La", "2g", 0, 0, 0.3565], ["La", "2h", 0.5, 0.5, 0.1372], ["Cu", "1a", 0, 0, 0], ["Zn", "1d", 0.5, 0.5, 0.5]], "relaxed_in": "r²SCAN", "before_relaxation": {"source": "a calculated one from the Alexandria database", "space_group": "P4/mmm", "cell": {"a": 3.78, "c": 12.451}, "sites": [["La", "2g", 0, 0, 0.3563], ["La", "2h", 0.5, 0.5, 0.1343], ["Cu", "1a", 0, 0, 0], ["Zn", "1d", 0.5, 0.5, 0.5]]}}, "values": {"formation_energy_eV_per_atom": -0.157, "energy_above_hull_meV_per_atom": 21, "cohesive_energy_eV_per_atom": 3.67, "band_gap_eV": 0.0, "states_at_fermi_level_per_eV_per_atom": 0.9, "unenhanced_sommerfeld_coefficient_mJ_per_K2_per_mol_of_atoms": 2.12, "density_g_per_cm3": 6.41, "volume_Å3_per_atom": 29.58, "magnetic_order": "ferromagnetic", "kind_of_order_is_decided_in_this_method": false, "net_moment_μB_per_formula_unit": 2.05, "dimensions_of_bonding": 3, "is_polar": false, "nearest_neighbours_Å": {"La–Cu": 3.17, "La–Zn": 3.21}, "neighbours": {"La1": "4 Zn at 3.21 Å and 9 La (1 at 3.59, 4 at 3.77 and 4 at 3.82 Å)", "La2": "4 Cu at 3.17 Å and 9 La (1 at 3.44, 4 at 3.77 and 4 at 3.82 Å)", "Cu": "8 La at 3.17 Å [cube]", "Zn": "8 La at 3.21 Å [cube]"}, "shortest_distances_of_other_pairs_Å": {"Cu–Cu": 3.77, "Zn–Zn": 3.77}, "lowest_mixture_of_other_formulas": [{"formula": "La2Cu", "space_group": "Pnma", "share_of_atoms": 0.5, "formation_energy_eV_per_atom": -0.115, "structure_is_by_analogy": true}, {"formula": "La2Zn", "space_group": "I4/mmm", "share_of_atoms": 0.5, "formation_energy_eV_per_atom": -0.242, "structure_is_by_analogy": true}], "energy_above_that_mixture_meV_per_atom": 21}, "notes_on_the_results": {"notes": ["A rougher run with slight opposed spins ended close enough in energy to parallel spins that those may not be the lowest, so the kind of order isn't decided."]}, "run_times": {"relaxation_and_ground_state": ["The learned potential PET-MAD, first guess at the structure, which DFT may not use (6 atoms): 16 s on 4 vCPUs (Intel Xeon).", "r²SCAN single point, 19 runs: from 7 s (6 atoms, 196 k-points, light settings) to 1.9 min (6 atoms, 486 k-points, spin-polarised) on 4 vCPUs (Intel Xeon), summing to 17 min.", "r²SCAN single point, 5 runs (12 atoms, spin-polarised): from 22 s (242 k-points) to 35 s (128 k-points, light settings) on 16 vCPUs (Intel Xeon), summing to 2.3 min.", "r²SCAN relaxation, 3 runs (6 atoms, 196 k-points, spin-polarised, 6 steps): 10 to 24 s each on 16 vCPUs, summing to 58 s.", "r²SCAN single point with band energies (6 atoms, 484 k-points, bands at 141 k-points, spin-polarised): 15 s on 16 vCPUs (Intel Xeon).", "Together these used 2.1 vCPU-hours."]}}